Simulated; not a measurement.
{"formula": "Ti2CuGa", "space_group": "P4/mmm", "property": "optical response and colour of a metal", "method": {"name": "r²SCAN", "program": "dft", "known_error": "In our tests on 21 metals, its reflectance near 633 nm missed the measured one by 4 percentage points in the median, but by 19 to 28 in copper, TiN and AuAl₂, and in an earlier test by 38 in VN."}, "notes": ["The spectrum is that of independent particles, without local fields or spin–orbit coupling. The free electrons' damping isn't calculated, but taken as 0.1 eV. The transitions between bands are smeared by 0.1 eV, and their lifetimes, which would smooth peaks and dips, are left out.", "A reflectance is a flat surface's at normal incidence, and the colour is that of its mirror reflection in daylight. They and ε are means over polarisations. The film is free-standing and has that mean ε, and the sunlight is AM1.5G. The sphere is far smaller than the wavelength, and a value for a range is a mean over photon energy. The dip is the lowest clear local minimum from 390 to 750 nm, and its place is only rough.", "r²SCAN puts the filled d bands of Cu too high, so any transitions from them begin too low, in a true metal by some tenths of an eV. These are the figures of the magnetic order that is given, and can change much with that order. The plasma energy and colour can be far off if the moments are false.", "The lowest plasmon is taken as the first energy at which ε₁ rises through zero with an ε₂ under 2, or under 5 if that zero is sharp. The strongest peak of energy loss can lie far higher. Over 8 eV ε₁ often grazes zero, so the plasmon can be many eV wide, and another zero could have counted. Its energy hasn't been tested against measurement.", "The remaining notes are on the crystal's structure and ground state.", "r²SCAN can give a metal moments that are too large, or that the real one lacks, and can choose the wrong order."], "caution": "The crystal's structure or ground state is in some doubt; see the notes after the results.", "values": {"unscreened_plasma_energy_of_free_electrons_eV": 4.35, "least_unscreened_plasma_energy_over_polarisations_eV": 3.1, "polarisation_of_plasmon_and_onset": "across c", "lowest_plasmon_eV": 15.08, "interband_onset_eV": null, "reflectance_percent": {"450 nm": 50, "550 nm": 47, "633 nm": 51, "650 nm": 52}, "permittivity_at_633_nm": {"ε1": 0.2, "ε2": 16}, "dip_in_reflectance": {"wavelength_nm": 550, "reflectance_percent": 47}, "interband_ε2": {"0.5 eV": 32, "0.75 eV": 30, "1 eV": 31, "1.25 eV": 32, "1.5 eV": 24, "2 eV": 16, "3 eV": 14, "5 eV": 11}, "colour_CIELAB": {"L*": 75, "a*": 1, "b*": -2, "C*": 2}, "sunlight_absorbed_by_an_opaque_piece_percent": 44, "daylight_through_a_10_nm_film_percent": 27, "width_of_hyperbolic_range_eV": 0.0, "absorption_of_a_small_sphere_in_water_um2_per_um3": {"400 to 700 nm": 15, "700 to 1350 nm": 5.5}, "mean_interband_ε2_from_800_to_2500_nm": 30}, "structure": {"cell": {"a": 2.792, "c": 7.65}, "sites": [["Ti", "2g", 0, 0, 0.239], ["Cu", "1c", 0.5, 0.5, 0], ["Ga", "1d", 0.5, 0.5, 0.5]], "relaxed_in": "r²SCAN", "starting_structure": "a calculated one from the Alexandria database"}, "ground_state": {"method": "r²SCAN", "program": "dft", "energy_above_hull_meV_per_atom": 62, "magnetic_order": "antiferromagnetic"}, "notes_on_the_results": {"notes": ["The free electrons' plasma energy is 4.35 eV (4.8 across c and 3.1 along c). The plasmon is given for light polarised across c, where the crystal conducts best. That polarisation's ε₁ first rises through zero at 0.94 eV, but with an ε₂ of 28 that is too damped to count as a plasmon. The lowest zero that is sharp, or has little loss, is the plasmon at 15.08 eV.", "Up to 8 eV, the mean ε₂ of the transitions between bands has a local peak of 13 at 5.4 eV. For light polarised across c, the ε₂ of the transitions between bands is already over 1 at 0.3 eV, the lowest energy that is looked at, so no onset is given. A clear window, in which it stays under 1 just above the plasmon, is looked for only where the plasmon lies under 5 eV.", "At 633 nm, by axis, ε is 1.8 + 17i across c and −3.0 + 15i along c. Depending on the polarisation, it reflects 49% across c and 53% along c, a contrast of 4 points.", "The absorption of a small sphere of it in water has no strong, clear peak between 0.5 and 5 eV, but rises to 40 μm² per μm³ by 5 eV. The sphere's plasmon needs ε₁ near −3.5 and a small ε₂.", "From 2.56 eV to 3.75 eV, ε₁ is negative for one polarisation and positive for another, and that is the widest of several such stretches. But to count as hyperbolic it has to be larger in size than ε₂ in both, and no such range is 0.05 eV wide. Within that stretch it comes nearest at 3.28 eV, where ε is −3.3 + 13i across c and 2.4 + 8.8i along c.", "The remaining notes are on the crystal's structure and ground state.", "Another structure of this formula, one from Alexandria in space group P4/mmm too but with its atoms arranged differently, lies 33 meV per atom below the crystal."]}, "run_times": {"this_property": ["r²SCAN single point with independent-particle optics (8 atoms, 1,734 k-points, 867-point k-mesh for the optics, 115 bands, k·p interpolation between the k-points, spin-polarised): 2.3 min on 16 vCPUs (Intel Xeon)."]}}